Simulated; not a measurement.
{"formula": "HgRh2Se4", "space_group": "Fd-3m", "property": "electric field gradients and quadrupole couplings", "method": {"name": "r²SCAN", "program": "dft", "known_error": "In our tests on 74 crystals, 83 quadrupole couplings of various elements lay typically 10% from the measured ones, and within 25% four times in five, though small ones can be far off."}, "notes": ["The gradients are for atoms at rest. Vzz is the tensor's principal value of largest size.", "Spin–orbit coupling is left out, which can move the gradients at and beside Hg. In our tests it moved some heavy elements' by next to nothing, and Bi's in Bi₂Se₃ by over half."], "caution": "The crystal's structure or ground state is in some doubt; see the notes after the results.", "structure": {"origin_choice": 2, "cell": {"a": 10.717}, "sites": [["Hg", "8a", 0.125, 0.125, 0.125], ["Rh", "16d", 0.5, 0.5, 0.5], ["Se", "32e", 0.268, 0.268, 0.268]], "relaxed_in": "r²SCAN", "starting_structure": "a calculated one, made by putting other elements into a structure from the Materials Project or the Crystallography Open Database and relaxing it with the learned potential PET-OMat"}, "values": {"sites": {"Hg": {"Vzz_1e21_V_per_m2": 0.0}, "Rh": {"Vzz_1e21_V_per_m2": -2.77, "asymmetry": 0.0, "Vzz_axis": "along ⟨111⟩"}, "Se": {"Vzz_1e21_V_per_m2": 7.2, "asymmetry": 0.0}}}, "ground_state": {"method": "r²SCAN", "program": "dft", "energy_above_hull_meV_per_atom": 2, "magnetic_order": "none"}, "notes_on_the_results": {"notes": ["Among the atoms of Rh, Vzz lies along 4 different directions.", "By Löwdin's projections, Rh's d orbitals hold 8.13 electrons, and dxy + dx²−y² − (dxz + dyz)/2 − dz² is +0.05, with z along the axis of Vzz. These counts move charge from anions to cations, so they compare only between sites with like neighbours, and to about 0.03 electron. A positive imbalance makes Vzz more positive, but uneven p orbitals, which aren't counted, often outweigh it.", "The remaining notes are on the crystal's structure and ground state.", "In r²SCAN, a gap as narrow as this crystal's is often half the real one, or less."]}, "run_times": {"this_property": ["r²SCAN single point with electric field gradients (14 atoms, 5×5×5 k-mesh): 15 s on 4 vCPUs (Intel Xeon).", "r²SCAN single point (14 atoms, 5×5×5 k-mesh): 18 s on 4 vCPUs (Intel Xeon).", "Together these used 2.2 vCPU-minutes."]}}